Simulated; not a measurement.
{"formula": "ScCoIr2B", "space_group": "P4/mmm", "property": "optical response and colour of a metal", "method": {"name": "r²SCAN", "program": "dft", "known_error": "In our tests on 21 metals, its reflectance near 633 nm missed the measured one by 4 percentage points in the median, but by 19 to 28 in copper, TiN and AuAl₂, and in an earlier test by 38 in VN."}, "notes": ["The spectrum is that of independent particles, without local fields or spin–orbit coupling. The free electrons' damping isn't calculated, but taken as 0.1 eV. The transitions between bands are smeared by 0.1 eV, and their lifetimes, which would smooth peaks and dips, are left out.", "A reflectance is a flat surface's at normal incidence, and the colour is that of its mirror reflection in daylight. They and ε are means over polarisations. The film is free-standing and has that mean ε, and the sunlight is AM1.5G. The sphere is far smaller than the wavelength, and a value for a range is a mean over photon energy.", "These are the figures of the magnetic order that is given, and can change much with that order. The plasma energy and colour can be far off if the moments are false.", "The lowest plasmon is taken as the first energy at which ε₁ rises through zero with an ε₂ under 2, or under 5 if that zero is sharp. The strongest peak of energy loss can lie far higher. Over 8 eV ε₁ often grazes zero, so the plasmon can be many eV wide, and another zero could have counted. Its energy hasn't been tested against measurement.", "The remaining notes are on the crystal's structure and ground state.", "r²SCAN puts the magnetic metals Cr, Fe and Co too low in energy beside many of their compounds, so one that has been made can seem unstable, most of all where that element is among its competing phases.", "r²SCAN can give a metal moments that are too large, or that the real one lacks, and can choose the wrong order."], "structure": {"cell": {"a": 4.095, "c": 3.973}, "sites": [["Sc", "1a", 0, 0, 0], ["Co", "1c", 0.5, 0.5, 0], ["Ir", "2e", 0, 0.5, 0.5], ["B", "1d", 0.5, 0.5, 0.5]], "relaxed_in": "r²SCAN", "starting_structure": "a calculated one from the Alexandria database"}, "values": {"unscreened_plasma_energy_of_free_electrons_eV": 3.49, "least_unscreened_plasma_energy_over_polarisations_eV": 2.74, "polarisation_of_plasmon_and_onset": "along c", "lowest_plasmon_eV": 15.11, "interband_onset_eV": null, "reflectance_percent": {"450 nm": 54, "550 nm": 50, "633 nm": 45, "650 nm": 45}, "permittivity_at_633_nm": {"ε1": 15, "ε2": 16}, "interband_ε2": {"0.5 eV": 6.8, "0.75 eV": 8.6, "1 eV": 14, "1.25 eV": 17, "1.5 eV": 17, "2 eV": 15, "3 eV": 21, "5 eV": 11}, "colour_CIELAB": {"L*": 76, "a*": -4, "b*": -4, "C*": 6}, "sunlight_absorbed_by_an_opaque_piece_percent": 51, "daylight_through_a_10_nm_film_percent": 19, "width_of_hyperbolic_range_eV": 0.18, "absorption_of_a_small_sphere_in_water_um2_per_um3": {"400 to 700 nm": 8.6, "700 to 1350 nm": 4.0}, "mean_interband_ε2_from_800_to_2500_nm": 13}, "ground_state": {"method": "r²SCAN", "program": "dft", "energy_above_hull_meV_per_atom": 92, "magnetic_order": "ferromagnetic"}, "notes_on_the_results": {"notes": ["The free electrons' plasma energy is 3.49 eV (2.7 across c and 4.6 along c). The plasmon is given for light polarised along c, where the crystal conducts best. That polarisation's ε₁ first rises through zero at 0.91 eV, but with an ε₂ of 9.2 that is too damped to count as a plasmon. The lowest zero that is sharp, or has little loss, is the plasmon at 15.11 eV.", "Up to 8 eV, the mean ε₂ of the transitions between bands has a local peak of 27 at 2.5 eV. For light polarised along c, the ε₂ of the transitions between bands is already over 1 at 0.3 eV, the lowest energy that is looked at, so no onset is given. A clear window, in which it stays under 1 just above the plasmon, is looked for only where the plasmon lies under 5 eV.", "At 633 nm, depending on the polarisation, it reflects 46% across c and 43% along c, a contrast of 3 points.", "Between 0.5 and 5 eV, a small sphere of it in water absorbs with its most prominent peak at 0.88 eV, where its cross-section for each volume is 4.3 μm² per μm³ and ε is −2.3 + 9.3i for the polarisation that absorbs most. By 5 eV that cross-section has risen further, to 48. The sphere's plasmon needs ε₁ near −3.5 and a small ε₂.", "From 0.60 eV to 0.78 eV the crystal is hyperbolic: ε₁ is negative for one polarisation and positive for another, and in both larger in size than ε₂. The loss matters least at 0.70 eV, where ε is 17 + 11i across c and −19 + 12i along c. Its lower end is set by the positive ε₁, and just beyond it ε is 9.8 + 11i across c. Its upper end is set by the negative ε₁, and just beyond it ε is −9.7 + 10i along c."]}, "run_times": {"this_property": ["r²SCAN single point with independent-particle optics (5 atoms, 1,792 k-points, 448-point k-mesh for the optics, 77 bands, k·p interpolation between the k-points, spin-polarised): 76 s on 4 vCPUs (AMD EPYC)."]}}